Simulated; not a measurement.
{"formula": "BeCdGe2P4", "space_group": "I-4", "property": "point defect", "of": {"defect": "Pm on Cd's site"}, "method": {"name": "r²SCAN supercell at one k-point, searched from several starting structures in PBEsol, corrected for its size, and set against HSE06's band edges, with the 4f electrons of Pm held in the core, as many as Pm³⁺ has", "program": "VASP 6.6.1, with our DFT code for the band edges and the permittivity, and pydefect 0.10.1 for the correction", "known_error": "This sort of defect wasn't checked systematically, but donors' levels deeper than 0.1 eV were 0.4 eV from measured ones on average, and anion vacancies' 0.6 eV; any level at which the 4f shell of Pm gains or loses an electron is missing, and so is any charge that needs one; formation energies were 0.5 eV off for Schottky and Frenkel pairs, nearly all in halides, and a like calculation of neutral oxygen vacancies was 0.8 eV off."}, "notes": ["Charges from +1 to −3 were calculated, in a supercell of 48 atoms whose images lie 10.1 Å apart. There, at one mean-value k-point, away from Γ, VASP relaxed 21 defect structures with PBEsol, and then, with r²SCAN, the best at each charge that the defect held. A relaxation stops, often at its first step in the second functional, once it is predicted to gain under 4 meV more in the first or 8 meV in the second, and that gain is counted. One that runs out of steps may have up to 50 meV left. The size correction (after Kumagai and Oba) uses a static permittivity of 12.0 to 12.4 by axis.", "The 4f electrons of Pm are held in the core, so any band edge, level or trapping that they would bring is left out.", "This Pm has its usual valence at a charge of +1, so at −1 the last electrons may be trapped on the host's atoms beside it. Only the nearest neighbours are listed, so longer bonds may be left out.", "The remaining notes are on the crystal's structure and ground state.", "The gap in r²SCAN is typically 20 to 30% too narrow, by our tests."], "caution": "Some of these results are doubtful; see the notes after them.", "structure": {"cell": {"a": 5.444, "c": 10.735}, "sites": [["Be", "2a", 0, 0, 0], ["Cd", "2c", 0, 0.5, 0.25], ["Ge", "2b", 0, 0, 0.5], ["Ge", "2d", 0, 0.5, 0.75], ["P", "8g", 0.2247, 0.2538, 0.8854]], "relaxed_in": "r²SCAN", "starting_structure": "a calculated one from the Open Quantum Materials Database"}, "values": {"host_band_gap_eV": 1.72, "stable_charges": [1, -1], "transition_levels": [{"charges": "+1/-1", "above_valence_band_eV": 1.27, "below_conduction_band_eV": 0.45}], "formation_energy_with_fermi_level_at_valence_band_top_eV": {"+1": 1.72, "0": 3.22, "-1": 4.25, "-2": 6.45}, "formation_energy_with_fermi_level_in_mid_gap_eV": 2.58, "growth_for_these_energies": {"favours_the_defect": "most", "chemical_potentials_from_elements_at_0_K_eV": {"Pm": -3.54, "Cd": -0.51}, "in_equilibrium_with": ["the phases into which the crystal would decompose, in its place", "elemental Ge", "solid CdGeP₂ from the Materials Project", "solid PmP₅ (structure by analogy)", "solid PmP (structure by analogy)"]}, "capture_of_a_carrier": {"charge_before": -1, "captures": "hole", "zero_phonon_line_eV": 1.03, "relaxation_energy_eV": 0.3, "mean_phonon_energy_meV": 24, "huang_rhys_factor": 12.7, "classical_barrier_to_nonradiative_capture_eV": 0.43, "emission_peak_if_radiative_eV": 0.73, "emission_width_at_300_K_eV": 0.31}}, "ground_state": {"method": "r²SCAN", "program": "our DFT code", "energy_above_hull_meV_per_atom": 44, "magnetic_order": "none"}, "notes_on_the_results": {"notes": ["Aligned by the mean electrostatic potential, HSE06's valence-band top lies 0.28 eV below r²SCAN's, and its conduction-band bottom 0.18 eV above r²SCAN's, whose gap is 1.26 eV with the supercell's settings. Unless it is said below, a deep level stays put while those edges move, so its depth changes by that edge's shift.", "The level (+1/−1) takes more than one electron at once (negative U), and there the charge 0 lies 0.24 eV higher.", "At a charge of +1, it has 4 P at 2.67 to 2.74 Å, where Cd had 4 P at 2.50 Å, and lies 0.3 Å off the site. At a charge of −1, it has 4 P at 2.68 to 2.98 Å, 1 Ge at 2.89 Å and 1 Be at 3.11 Å, where Cd had 4 P at 2.50 Å, and lies 1.2 Å off the site, and one P atom has moved 1.3 Å away from the defect's site, and two P have formed a bond of 2.32 Å.", "At a charge of −3 it or the atoms near it can rearrange, but the best such structure that was found misses being stable by 0.74 eV where it comes nearest: it has 4 P at 2.62 to 2.97 Å, 2 Ge at 2.88 to 3.01 Å and 1 Be at 3.14 Å, where Cd had 4 P at 2.50 Å, and lies 1.2 Å off the site, and one P atom has moved 1.3 Å away from the defect's site, and two P have formed a bond of 2.30 Å.", "These energies put the crystal 44 meV per atom above its competing phases of other formulas, so it is taken as level with them, which narrows the chemical potentials' range or fixes them.", "At a charge of −1 the defect can capture a hole from the valence-band top, which frees 1.03 eV. The atoms then move, by 3.8 amu^½ Å in mass-weighted distance, and give 0.30 eV to phonons, so the emission peaks at 0.73 eV. Of that relaxation, 0.03 eV is the correction for the cell's size, mostly for the ions' polarisation beyond it. The motion and its forces are only those within the cell. By the forces that set off that motion, the phonons' mean energy is 24 meV, and so the Huang–Rhys factor is 13. That makes the band 0.20 eV wide at half its height in the cold, and 0.31 eV at 300 K. The two states' parabolas cross 0.43 eV up, which is the classical barrier to capture without light. Any error in HSE06's gap passes into these energies. This capture is at the level (0/−1), 1.03 eV above the valence-band top and 0.69 eV below the conduction-band bottom. That isn't among the levels above, since the state at a charge of 0 misses being stable by 0.24 eV where it comes nearest. In that state, with one unpaired electron and 68% of the atoms' spin on one Pm, one Ge and two P, it has 4 P at 2.73 to 2.91 Å, 1 Ge at 3.05 Å and 1 Be at 3.19 Å, where Cd had 4 P at 2.50 Å, and lies 1.0 Å off the site, and one P atom has moved 1.1 Å away from the defect's site, and two P have formed a bond of 2.47 Å. Stiff modes rule the phonons' mean energy, so the Huang–Rhys factor is a lower bound. This isn't the light of a transition within Pm's own d or f shells, which wasn't calculated. In our tests in GaN, this method's emission peaks were 0.15 to 0.9 eV too low.", "These further numbers aren't settled. At a charge of 0 the search for a trapped electron found one that is bound by 0.29 eV, but only 16% of it lies on its leading atom. The distortion that traps the electron costs 0.18 eV, so that its light would peak at 1.24 eV.", "These numbers aren't settled, and are only for information. With the Fermi level at the valence-band top, the formation energy came out at 8.43 eV at a charge of −3."]}, "run_times": {"this_property": ["Our DFT code, r²SCAN single point (8 atoms, 75 k-points): 9 s on 4 vCPUs (Intel Xeon Platinum 8259CL).", "Our DFT code, HSE06 single point with band energies (8 atoms, 5×5×5 k-mesh, bands at 4 k-points): 77 s on 16 vCPUs (Intel Xeon).", "Our DFT code, r²SCAN single point with band energies (8 atoms, 128 k-points, bands at 4 k-points): 9 s on 4 vCPUs (Intel Xeon).", "Our DFT code, r²SCAN DFPT Γ-point phonons, permittivity and Born charges with their ground state (8 atoms, 5×5×5 k-mesh, further k-points of its own for the field's response): 23 s on 16 vCPUs (AMD EPYC).", "pydefect, finite-size charge corrections, 26 runs: 1 to 3 s each on 4 vCPUs (AMD EPYC), summing to 53 s.", "Its runs, timed or not, include those on the perfect crystal, and any on an element, but not those behind its hull of competing phases."]}}